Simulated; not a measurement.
{"formula": "KUTiO5", "space_group": "C2/c", "property": "electric field gradients and quadrupole couplings", "method": {"name": "r²SCAN+U (U = 1 eV on uranium and 1.4 eV on Ti)", "program": "dft", "known_error": "In our tests on 74 crystals, none a known magnet or with a U, 83 quadrupole couplings lay typically 10% from the measured ones, but small ones can be far off, and in four salts with nearly degenerate d orbitals Fe's Mössbauer splittings were mostly 1.6 to 3 times too large."}, "notes": ["The gradients are for atoms at rest. Vzz is the tensor's principal value of largest size. A coupling is the size of eQVzz/h, for the isotope's tabulated quadrupole moment Q (Stone, IAEA, INDC(NDS)-0833, 2021). A site's number counts its element's sites in the structure's order.", "Spin–orbit coupling is left out, which can move the gradients at and beside U. In our tests it moved some heavy elements' by next to nothing, and Bi's in Bi₂Se₃ by over half.", "The gradients are those of the magnetic state, whose order, uneven filling of the orbitals or slight distortion can give a site a gradient or an asymmetry that the structure's symmetry forbids. Where it makes a site's atoms differ, the largest is given. An NQR line leaves out the hyperfine field of that order, which would split it.", "The remaining notes are on the crystal's structure and ground state.", "The ground state's moments on uranium are the spins alone, without the orbital moments that spin–orbit coupling brings. The real moments on uranium, and their order, may be quite different, or they may vanish.", "In our tests on UO₂, CeO₂ and CeF₃, the gap in r²SCAN+U was about 1 to 3 eV too narrow (against the measured gaps in Chen and Kaltsoyannis, J. Phys. Chem. C 126, 11426, 2022; Lukens et al., Chemical Science, 2023; and Itoh et al., Journal of Luminescence, 2009).", "With spin–orbit coupling a gap in r²SCAN+U is usually too narrow, so it needn't be nearer the real one than the gap without.", "r²SCAN+U can choose the wrong magnetic order, or give one to a crystal that really has none."], "caution": "The crystal's structure or ground state is in some doubt; see the notes after the results.", "values": {"sites": {"K": {"Vzz_1e21_V_per_m2": 2.91, "asymmetry": 0.55, "isotope": "39K", "quadrupole_coupling_size_MHz": 4.25, "highest_NQR_line_MHz": 2.23}, "U": {"Vzz_1e21_V_per_m2": null}, "Ti": {"Vzz_1e21_V_per_m2": -1.7, "asymmetry": 0.55, "Vzz_axis": "along b", "isotope": "49Ti", "quadrupole_coupling_size_MHz": 10.1, "highest_NQR_line_MHz": 2.11}, "O1": {"Vzz_1e21_V_per_m2": 2.09, "asymmetry": 0.11, "isotope": "17O", "quadrupole_coupling_size_MHz": 1.29, "highest_NQR_line_MHz": 0.387}, "O2": {"Vzz_1e21_V_per_m2": 1.36, "asymmetry": 0.32, "isotope": "17O", "quadrupole_coupling_size_MHz": 0.84, "highest_NQR_line_MHz": 0.247}, "O3": {"Vzz_1e21_V_per_m2": 1.62, "asymmetry": 0.15, "isotope": "17O", "quadrupole_coupling_size_MHz": 1.0, "highest_NQR_line_MHz": 0.3}}}, "structure": {"cell": {"a": 7.436, "b": 9.794, "c": 7.978, "beta": 114.96}, "sites": [["K", "4e", 0, 0.3323, 0.25], ["U", "4a", 0, 0, 0], ["Ti", "4e", 0, 0.6867, 0.25], ["O", "4e", 0, 0.0661, 0.25], ["O", "8f", 0.09, 0.2041, 0.6145], ["O", "8f", 0.1945, 0.4275, 0.9002]], "relaxed_in": "r²SCAN+U (U = 1 eV on uranium and 1.4 eV on Ti)", "starting_structure": "a calculated one from the Alexandria database"}, "ground_state": {"method": "r²SCAN+U", "program": "dft", "energy_above_hull_meV_per_atom": 34, "magnetic_order": "antiferromagnetic"}, "notes_on_the_results": {"notes": ["In 10²¹ V/m², Vzz comes out as +19.7 (asymmetry 0.52) at U. That isn't given as a value, since the f shell may be partly filled, and this calculation can't be relied on for which of its orbitals are filled.", "The remaining notes are on the crystal's structure and ground state.", "The electrons with a U may settle in several states, and this is the lowest that a search found in this cell."]}, "run_times": {"this_property": ["r²SCAN+U single point with electric field gradients (16 atoms, 180 k-points, spin-polarised): 73 s on 16 vCPUs (Intel Xeon)."]}}